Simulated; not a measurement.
{"formula": "SrMgAu2In", "space_group": "I-4m2", "property": "electric field gradients and quadrupole couplings", "method": {"name": "r²SCAN", "program": "dft", "known_error": "These runs use's own PAW data, which differ from the ground state's."}, "notes": ["The gradients are for atoms at rest. Vzz is the tensor's principal value of largest size. A coupling is the size of eQVzz/h, for the isotope's tabulated quadrupole moment Q (Stone, IAEA, INDC(NDS)-0833, 2021).", "Spin–orbit coupling is left out, which can move the gradients at and beside Au and In. In our tests it moved some heavy elements' by next to nothing, and Bi's in Bi₂Se₃ by over half."], "caution": "Some of these results are doubtful; see the notes after them.", "structure": {"cell": {"a": 4.411, "c": 12.412}, "sites": [["Sr", "2a", 0, 0, 0], ["Mg", "2c", 0, 0.5, 0.25], ["Au", "4e", 0, 0, 0.3884], ["In", "2d", 0, 0.5, 0.75]], "relaxed_in": "r²SCAN", "starting_structure": "a calculated one from the Alexandria database"}, "values": {"sites": {"Sr": {"Vzz_1e21_V_per_m2": 4.43, "asymmetry": 0.0, "isotope": "87Sr", "quadrupole_coupling_size_MHz": 32.7, "highest_NQR_line_MHz": 5.44}, "Mg": {"Vzz_1e21_V_per_m2": 0.05, "asymmetry": 0.0, "isotope": "25Mg", "quadrupole_coupling_size_MHz": 0.252, "highest_NQR_line_MHz": 0.076}, "Au": {"Vzz_1e21_V_per_m2": 17.7, "asymmetry": 0.89, "Vzz_axis": "at right angles to c", "isotope": "197Au", "quadrupole_coupling_size_MHz": 234, "highest_NQR_line_MHz": 131}, "In": {"Vzz_1e21_V_per_m2": -3.01, "asymmetry": 0.0, "isotope": "115In", "quadrupole_coupling_size_MHz": 56.2, "highest_NQR_line_MHz": 9.37}}}, "ground_state": {"method": "r²SCAN", "program": "dft", "energy_above_hull_meV_per_atom": 25, "magnetic_order": "none"}, "notes_on_the_results": {"notes": ["By Löwdin's projections in the DFT code, Au's d orbitals hold 9.70 electrons, and dxy + dx²−y² − (dxz + dyz)/2 − dz² is −0.03, with z along the axis of Vzz. These counts move charge from anions to cations, so they compare only between sites with like neighbours, and to about 0.03 electron. A positive imbalance makes Vzz more positive, but uneven p orbitals, which aren't counted, often outweigh it.", "The gradient at Au is less sure than the known error says. Those of linear gold(I) were 11 to 38% too small, and those of square-planar gold(III) up to 1.9 mm/s off, most of all where the measured one is near zero.", "At Sr, Mg and In, a coarser mesh of k-points may change the gradient by up to a quarter, or by 0.04 × 10²¹ V/m² where it is small.", "Where the asymmetry is near 1, Vzz's sign and axis say little."]}, "run_times": {"this_property": ["r²SCAN single point with electric field gradients (5 atoms, 4,000 k-points): 34 s on 4 vCPUs (AMD EPYC).", "r²SCAN single point with electric field gradients on a coarser k-mesh as a check (5 atoms, 1,600 k-points): 40 s on 4 vCPUs (Intel Xeon).", "r²SCAN single point (5 atoms, 800 k-points): 20 s on 4 vCPUs (AMD EPYC).", "Together these used 6.3 vCPU-minutes."]}}